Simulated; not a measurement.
{"formula": "CrRuZn2", "space_group": "P4mm", "property": "magnetic moments under pressure", "method": {"name": "r²SCAN, from cells of slightly less and more volume with the shape and atoms relaxed, at 0 K", "program": "dft", "known_error": "In our tests of r²SCAN on three strongly magnetic metals, the net moment's fall with pressure was within 12% of the measured one in two of them, but three times too small in YFe₂, and in 29 crystals whose d ln m/d ln V was 1 or more, another meta-GGA found no magnetic order in half, and typically differed by a factor of two in the rest."}, "notes": ["The remaining notes are on the crystal's structure and ground state.", "r²SCAN puts the magnetic metals Cr, Fe and Co too low in energy beside many of their compounds, so one that has been made can seem unstable, most of all where that element is among its competing phases.", "r²SCAN can give a metal moments that are too large, or that the real one lacks, and can choose the wrong order."], "caution": "The crystal's structure or ground state is in some doubt; see the notes after the results.", "values": {"log_moment_slope_with_log_volume": 1.72, "hydrostatic_bulk_modulus_GPa": 145}, "structure": {"cell": {"a": 3.022, "c": 5.902}, "sites": [["Cr", "1a", 0, 0, 0], ["Ru", "1b", 0.5, 0.5, 0.2206], ["Zn", "1a", 0, 0, 0.4844], ["Zn", "1b", 0.5, 0.5, 0.7312]], "relaxed_in": "r²SCAN", "starting_structure": "a calculated one from the Alexandria database"}, "ground_state": {"method": "r²SCAN", "program": "dft", "energy_above_hull_meV_per_atom": 118, "magnetic_order": "antiferromagnetic"}, "notes_on_the_results": {"notes": ["With 2% less and more volume (steps of 0.02 in ln V), and the shape and atoms relaxed, in the same magnetic order, the pressure changes by +3.05 and −2.76 GPa, which is a bulk modulus of 145 GPa. Each 1% of volume changes a by 0.34% and c by 0.32%.", "The integral of the spin density's size, which is 0.75 μB per atom, changes by −3.51% when squeezed and by +3.37% when stretched, so d ln m/d ln V is 1.72.", "The remaining notes are on the crystal's structure and ground state.", "In its magnetic order, a distortion strains the crystal by up to 2.3%, which is averaged out in the structure that is given."]}, "run_times": {"this_property": ["r²SCAN relaxation in a fixed cell, 6 runs (8 atoms, 792 k-points, spin-polarised): from 24 s (1 step) to 75 s (4 steps) on 16 vCPUs (Intel Xeon), summing to 4.1 min."]}}